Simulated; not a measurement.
{"material": "amorphous Ge₂₁In₁₅Te₆₄", "nominal_atomic_percent": {"Ge": 21.0, "In": 15.0, "Te": 64.0}, "how_its_cells_were_made": "A learned potential (a NEP) cooled 6 melts of about 100 atoms (starting temperature 1200 K) at 0.7 to 2.1 K/ps, under 0.3 GPa, and another, PET-MAD, annealed them. VASP, in r²SCAN+rVV10 without spin, then relaxed each glass's atoms and volume at 0 K. The melts were cooled under a load, which was chosen to bring six trial glasses near their measured densities. So fast a quench leaves more disorder than a real glass has, and the composition may really crystallise or unmix.", "cell": "Number 4 of 6. One cell's values scatter about the glass's.", "atoms_in_the_cell": {"Ge": 21, "In": 14, "Te": 63}, "structure": {"method": "A learned potential's quench, last relaxed in r²SCAN+rVV10 by our DFT code.", "cubic_cell_side_angstrom": 14.86, "positions_angstrom": {"Ge": [[7.54, 3.91, 14.7], [4.06, 11.66, 9.39], [7.0, 2.71, 11.55], [1.42, 14.53, 12.28], [6.77, 11.01, 11.89], [13.97, 1.11, 0.38], [9.28, 11.45, 0.56], [6.34, 12.58, 2.93], [2.36, 0.41, 8.7], [7.84, 7.92, 1.95], [4.0, 8.84, 2.92], [9.0, 5.03, 7.97], [8.42, 13.57, 3.73], [13.08, 11.83, 0.01], [7.91, 0.2, 14.5], [4.33, 1.9, 13.74], [10.47, 11.93, 9.24], [1.39, 1.93, 0.84], [5.42, 7.97, 9.55], [3.42, 9.35, 12.14], [14.27, 9.21, 8.01]], "In": [[1.67, 11.89, 4.05], [11.72, 13.95, 3.04], [7.19, 5.18, 3.88], [4.97, 4.49, 8.13], [0.87, 9.14, 0.77], [10.1, 5.23, 11.57], [4.18, 13.52, 6.13], [11.09, 7.72, 9.52], [14.24, 8.07, 4.34], [13.1, 10.71, 11.24], [0.8, 3.51, 7.41], [13.72, 2.2, 4.07], [0.04, 3.14, 10.97], [10.41, 0.84, 6.73]], "Te": [[12.89, 9.46, 0.95], [9.07, 9.01, 14.61], [6.63, 10.45, 9.2], [2.83, 8.99, 9.62], [0.07, 11.73, 13.1], [3.81, 5.49, 10.55], [13.71, 4.45, 5.67], [0.78, 7.45, 6.66], [1.62, 2.09, 3.37], [1.62, 7.86, 13.28], [10.88, 12.98, 14.0], [8.14, 7.2, 5.65], [5.84, 8.64, 12.82], [14.82, 5.41, 0.78], [8.3, 13.76, 6.34], [7.33, 2.75, 5.29], [13.69, 0.6, 12.73], [2.71, 14.71, 14.76], [4.55, 14.32, 3.45], [14.2, 1.52, 8.78], [12.95, 12.76, 9.3], [5.06, 14.32, 8.62], [3.4, 2.7, 6.69], [9.0, 5.33, 1.56], [10.09, 11.55, 3.13], [0.57, 11.71, 7.4], [13.87, 8.13, 10.42], [11.78, 8.79, 6.95], [12.78, 14.69, 5.53], [4.1, 11.95, 12.19], [12.24, 2.57, 1.65], [13.08, 3.9, 13.03], [5.05, 7.24, 0.89], [10.07, 11.13, 6.74], [14.2, 13.62, 1.72], [8.82, 13.82, 10.01], [7.28, 2.95, 8.93], [11.91, 6.44, 13.3], [3.28, 10.77, 6.23], [9.53, 0.69, 2.4], [10.29, 10.15, 11.16], [6.29, 1.88, 1.08], [1.14, 5.41, 9.57], [1.45, 6.99, 2.63], [6.82, 12.56, 0.31], [10.05, 3.38, 5.57], [9.31, 2.77, 12.91], [6.01, 0.31, 12.28], [12.31, 6.39, 3.17], [11.48, 4.69, 9.15], [4.67, 5.19, 2.75], [13.92, 10.87, 4.41], [2.18, 4.1, 14.5], [2.87, 11.02, 1.59], [5.74, 4.69, 12.84], [6.25, 10.19, 3.89], [2.65, 1.87, 11.13], [1.43, 14.26, 5.79], [10.69, 0.92, 9.53], [8.34, 6.9, 10.09], [10.17, 8.05, 3.71], [1.39, 12.84, 9.9], [5.34, 7.02, 6.94]]}}, "density": {"method": "The volume that VASP's r²SCAN+rVV10 gave after the learned potential's quench.", "known_error": "It was about 4% under the measured density in 32 chalcogenide glasses and films.", "g_per_cm3": 5.65}, "thermal_conductivity": {"method": "Calculated by the harmonic theory of Allen and Feldman, in r²SCAN+rVV10 without spin, by our plane-wave PAW DFT code. That relaxed the cell's atoms again at its volume, to 0.003 eV/Å, and found its force constants by perturbation theory, at 300 eV and Γ. They were interpolated to 4×4×4 wavevectors. The long-ranged forces of the Born charges are left out in this cell, where the filled and empty levels at that k-point, which may be a defect's, lie within 0.5 eV, and the levels there are smeared by 0.05 eV. A mode's diffusivity sums its couplings to the others by the heat flux, and we gave that sum's delta function a Gaussian's standard deviation of 0.3 meV, which is four spacings of the lower half of the modes. The modes have Bose–Einstein statistics, and the structure is frozen at every temperature. Anharmonicity, the long free paths of sound waves, any electrons' heat and a film's interfaces are left out.", "known_error": "It usually reads low, and it failed its check on changes. For about 35 chalcogenide glasses and films at room temperature, it gave a median of about 0.75 of the measured value, and 0.6 to 1.15 for eight in ten. Most bulk selenides read about 0.7, as did Ge₂Sb₂Te₅, the best-measured film, while one laboratory's films and two Te-rich glasses mostly read high. It followed the changes among bulk Ge–Ga–Se glasses, but among like tellurides it did worse than assuming none. Other temperatures are unchecked, and many such glasses soften or crystallise below 600 K.", "at_300_k_w_per_m_k": 0.132, "along_x_y_and_z_at_300_k_w_per_m_k": [0.13, 0.133, 0.133], "by_temperature_w_per_m_k": {"100 K": 0.124, "150 K": 0.129, "200 K": 0.131, "250 K": 0.132, "300 K": 0.132, "400 K": 0.133, "500 K": 0.133, "600 K": 0.133}}, "notes_on_the_results": {"remarks": ["1 of the 6 melts showed Bragg peaks at first, and ended amorphous only when cooled again, faster."]}, "run_times": ["r²SCAN+rVV10 relaxation, perturbation theory and Allen–Feldman sums in our DFT code (98 atoms): 1,255 s on 16 vCPUs (AMD EPYC)."]}